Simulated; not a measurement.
{"formula": "Na3SbS3", "space_group": "P2_13", "property": "band gap", "method": {"name": "HSE06, without phonons or spin–orbit coupling, but for the values that name the coupling", "program": "dft", "known_error": "In our tests on 150 semiconductors to which it gave 1 to 4 eV, HSE06 missed the measured gap by 0.3 eV on average, and was up to about 1 eV too narrow in ionic ones."}, "notes": ["HSE06's band edges were sought on its k-mesh, at points where the ground state's bands lie at or near their edges, and where its own levels pointed to a narrower gap. So a place that symmetry doesn't fix is usually taken from those bands, and is only rough.", "The change that spin–orbit coupling makes to the gap is from HSE06 made self-consistent with it.", "In our tests on 16 gaps under 4 eV, HSE06 with the coupling was 0.2 eV narrower than measured on average, and it can be 1 eV narrower in an ionic crystal.", "Coordinates of k are in the reciprocal axes of the conventional cell.", "The remaining notes are on the crystal's structure and ground state.", "A real form can lie above another if it is made at high pressure or temperature. DFT can also misrank two forms, as r²SCAN puts rutile above anatase, and hcp Co above bcc."], "values": {"band_gap_eV": 3.22, "gap_type": "indirect", "valence_top_at": "near k = (0.4, 0, 0.2)", "conduction_bottom_at": "R", "least_direct_gap_eV": 3.33, "least_direct_gap_at": "near k = (0.27, 0.26, 0.26)", "band_gap_with_spin_orbit_eV": 3.17, "least_direct_gap_with_spin_orbit_eV": 3.26}, "structure": {"cell": {"a": 8.661}, "sites": [["Na", "4a", 0.0603, 0.0603, 0.0603], ["Na", "4a", 0.5691, 0.5691, 0.5691], ["Na", "4a", 0.8261, 0.8261, 0.8261], ["Sb", "4a", 0.2843, 0.2843, 0.2843], ["S", "12b", 0.0146, 0.2496, 0.3574]], "relaxed_in": "r²SCAN", "starting_structure": "a calculated one from the Materials Project"}, "ground_state": {"method": "r²SCAN", "program": "dft", "energy_above_hull_meV_per_atom": 8, "band_gap_eV": 2.78, "band_gap_with_spin_orbit_eV": 2.75, "magnetic_order": "none"}, "notes_on_the_results": {"notes": ["The remaining notes are on the crystal's structure and ground state.", "The crystal lies 8 meV per atom above another structure of this formula, one built by analogy with a form of Na₃SbO₃, in space group I-43m."]}, "run_times": {"this_property": ["HSE06 single point with band energies, 2 runs (28 atoms): 56 s (2×2×2 k-mesh, bands at 2 k-points) and 2.0 min (3×3×3 k-mesh, bands at 5 k-points) on 16 vCPUs (AMD EPYC).", "HSE06+SOC single point with band energies (28 atoms, 2×2×2 k-mesh, bands at 2 k-points): 3.5 min on 32 vCPUs (AMD EPYC).", "Together these used 2.6 vCPU-hours."]}}